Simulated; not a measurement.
{"formula": "YGe", "space_group": "Pnma", "property": "optical response and colour of a metal", "method": {"name": "r²SCAN", "program": "dft", "known_error": "In our tests on 21 metals, its reflectance near 633 nm missed the measured one by 4 percentage points in the median, but by 19 to 28 in copper, TiN and AuAl₂, and in an earlier test by 38 in VN."}, "notes": ["The spectrum is that of independent particles, without local fields or spin–orbit coupling. The free electrons' damping isn't calculated, but taken as 0.1 eV. The transitions between bands are smeared by 0.1 eV, and their lifetimes, which would smooth peaks and dips, are left out.", "A reflectance is a flat surface's at normal incidence, and the colour is that of its mirror reflection in daylight. They and ε are means over polarisations. The film is free-standing and has that mean ε, and the sunlight is AM1.5G. The sphere is far smaller than the wavelength, and a value for a range is a mean over photon energy. The dip is the lowest clear local minimum from 390 to 750 nm, and its place is only rough.", "The lowest plasmon is taken as the first energy at which ε₁ rises through zero with an ε₂ under 2, or under 5 if that zero is sharp. The strongest peak of energy loss can lie far higher. Over 8 eV ε₁ often grazes zero, so the plasmon can be many eV wide, and another zero could have counted. Its energy hasn't been tested against measurement."], "structure": {"cell": {"a": 7.973, "b": 3.941, "c": 5.78}, "sites": [["Y", "4c", 0.1804, 0.25, 0.1188], ["Ge", "4c", 0.0416, 0.25, 0.6426]], "relaxed_in": "r²SCAN", "starting_structure": "a calculated one from the Alexandria database"}, "values": {"unscreened_plasma_energy_of_free_electrons_eV": 3.68, "least_unscreened_plasma_energy_over_polarisations_eV": 2.17, "polarisation_of_plasmon_and_onset": "along b", "lowest_plasmon_eV": 15.11, "interband_onset_eV": null, "reflectance_percent": {"450 nm": 46, "550 nm": 44, "633 nm": 40, "650 nm": 40}, "permittivity_at_633_nm": {"ε1": 9.6, "ε2": 13}, "dip_in_reflectance": {"wavelength_nm": 670, "reflectance_percent": 39}, "interband_ε2": {"0.5 eV": 12, "0.75 eV": 22, "1 eV": 26, "1.25 eV": 14, "1.5 eV": 11, "2 eV": 13, "3 eV": 17, "5 eV": 12}, "colour_CIELAB": {"L*": 72, "a*": -2, "b*": -3, "C*": 3}, "sunlight_absorbed_by_an_opaque_piece_percent": 52, "daylight_through_a_10_nm_film_percent": 28, "width_of_hyperbolic_range_eV": 0.25, "absorption_of_a_small_sphere_in_water_um2_per_um3": {"400 to 700 nm": 11, "700 to 1350 nm": 7.4}, "mean_interband_ε2_from_800_to_2500_nm": 18}, "ground_state": {"method": "r²SCAN", "program": "dft", "energy_above_hull_meV_per_atom": 0, "magnetic_order": "none"}, "notes_on_the_results": {"notes": ["The free electrons' plasma energy is 3.68 eV (2.2 along a, 5.4 along b and 2.7 along c). The plasmon is given for light polarised along b, where the crystal conducts best. That polarisation's ε₁ first rises through zero at 1.45 eV, but with an ε₂ of 11 that is too damped to count as a plasmon. The lowest zero that is sharp, or has little loss, is the plasmon at 15.11 eV.", "Up to 8 eV, the mean ε₂ of the transitions between bands has local peaks of 29 at 0.9 eV and 17 at 2.9 eV. For light polarised along b, the ε₂ of the transitions between bands is already over 1 at 0.3 eV, the lowest energy that is looked at, so no onset is given. A clear window, in which it stays under 1 just above the plasmon, is looked for only where the plasmon lies under 5 eV.", "At 633 nm, depending on the polarisation, it reflects 45% along a, 36% along b and 40% along c, a contrast of 10 points by the unrounded values.", "Between 0.5 and 5 eV, a small sphere of it in water absorbs with its most prominent peak at 1.42 eV, where its cross-section for each volume is 9.4 μm² per μm³ and ε is −0.56 + 12i for the polarisation that absorbs most. By 5 eV that cross-section has risen further, to 44. The sphere's plasmon needs ε₁ near −3.5 and a small ε₂.", "From 0.50 eV to 0.75 eV the crystal is hyperbolic: ε₁ is negative for one polarisation and positive for another, and in both larger in size than ε₂. The loss matters least at 0.60 eV, where ε is 19 + 14i along a, −59 + 27i along b and 27 + 18i along c. Its lower end is set by the positive ε₁, and just beyond it ε is 14 + 15i along c. Its upper end is set by the positive ε₁, and just beyond it ε is 35 + 35i along c."]}, "run_times": {"this_property": ["r²SCAN single point with independent-particle optics (8 atoms, 320 k-points, 72 empty bands): 20 min on 4 vCPUs (AMD EPYC)."]}}